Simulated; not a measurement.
{"film": "amorphous Al₃O₃N", "guest": "K", "charge": "+1", "method": "Plane-wave PAW DFT in our DFT code, at Γ, in fixed periodic cells with one added atom of the guest. Many starts were proposed by a learned potential, and r²SCAN found every structure here, with a cutoff of 330 eV, coarse grids and a held total spin. Energies are single points at those structures, with a free spin and the program's search for lower electronic states, in r²SCAN, r²SCAN+rVV10 and PBEsol at 570 eV, and in HSE06 and DD-PBE0 at 510 eV. (The cutoffs are smooth, and the program's warnings quote their upper ends, 10% higher.) Another method may prefer another site, spin or path than r²SCAN's. DD-PBE0 is PBE0 with 1/ε∞ of exact exchange, here 0.31. A full shell with a wide gap was tested for a magnetic state only in r²SCAN. There is no spin–orbit coupling, and no thermal or zero-point term. A cell's highest filled and lowest empty Kohn–Sham levels are given where they lie at the guest, shifted for its images, which can put them outside the gap.", "cells": "The film is modelled by 6 periodic cells, with no surface, which were chosen from 12 for a low energy and a wide gap. First the learned potential PET-MAD-S 1.6 quenched them from the melt at a median rate of about 60 K/ps, with springs to keep hot anions from pairing. r²SCAN, in an earlier build of our DFT code, then aged each by keeping whichever of over 100 local disturbances lowered it, and r²SCAN+rVV10 relaxed it to zero stress. This record uses 2 of them.", "check_against_measurements": "This film and charge haven't been checked. In the method's main check, which it missed, singly charged ions' barriers in SiO₂ and As₂Se₃ were about a quarter too low. Six looser comparisons were from 56% too low to 31% too high, and four disputed or doubtful measurements were missed by factors of 2 to 9.", "known_errors": "Cells' barriers scatter by a median 21% of their mean. A missed chain leaves a barrier too high, and a missed site too low. Searched twice as hard from another seed, 11 barriers under 2.8 eV moved by a mean of 7% (37% at worst). Higher ones are usually too high: 11 moved by a mean of 12% (39% at worst), mostly downwards. The RPA, at r²SCAN's structures, differed from 113 full shells' barriers by a mean of 4%, and VASP's r²SCAN from 14 barriers by 1%. In cells four times as large, 9 barriers at charge +1 moved by a mean of 1.4%, and 3 other saddles weren't found again. Real films have rarer and deeper traps, and other defects, than a few small cells do.", "film_alone": {"atoms_in_a_cell": {"Al": 48, "N": 16, "O": 48}, "density_g_per_cm3": 3.19, "r²SCAN_permittivity_at_Γ_as_a_median_of_three_cells": {"static": 8.93, "optical": 3.19}, "gap_at_Γ_eV": {"r²SCAN": 3.8, "r²SCAN+rVV10": 3.74, "PBEsol": 3.14, "HSE06": 4.7, "DD-PBE0": 5.99}}, "definitions": "A cell's barrier is the highest top on the lowest chain of hops found that takes the guest from its lowest site to a site at least 10 Å away, and counts from the lowest site. The search, in r²SCAN, pulled the guest from the low sites in many directions, ran elastic bands between some of them, converged the saddles that mattered, and relaxed to both sides of each. The other methods were run only at the first site and r²SCAN's one or two highest tops, so they can miss their own highest. It's that atom's own barrier, with no field and no other defect. The charge is the whole cell's, and the barrier has no correction for its images. The film's strain energy is that of its atoms as they stand, with the guest taken away, over the untouched film. Its lasting change compares the last site with the first, each emptied and relaxed. Two of the film's atoms count as bonded up to 0.33 Å over their covalent radii's sum, unless both are Si, Ge, B or P and they share two or more N, O or C neighbours. A bond is listed as broken or made only if their distance also changes by over 0.5 Å, and a metal's contacts with metals, Si or Ge aren't listed.", "this_charge's_mean_energy_over_the_stablest_at_mid-gap_eV": {"r²SCAN": 0.0, "HSE06": 0.0}, "methods_spread_percent_of_r²SCAN's": 10, "methods_agree_on_the_cells'_order": true, "rates": {"about": "log₁₀ of the rate a second of such a move, from each method's mean barrier, with an assumed prefactor of 10¹³ a second, no field, and the film and the charge unchanged. An error of 0.2 eV is 1.5 powers of ten at 400 °C.", "100 °C": {"r²SCAN": -40.9, "r²SCAN+rVV10": -40.8, "PBEsol": -35.6, "HSE06": -39.4, "DD-PBE0": -39.9, "r²SCAN's_slowest_and_fastest_cells": [-49.3, -32.6]}, "400 °C": {"r²SCAN": -16.9, "r²SCAN+rVV10": -16.8, "PBEsol": -14.0, "HSE06": -16.0, "DD-PBE0": -16.3, "r²SCAN's_slowest_and_fastest_cells": [-21.5, -12.3]}}, "by_cell": {"cell 1": {"search": "10 paths that a learned potential proposed, 851 pulls and 20 bands met 194 sites and 76 converged saddles, in 26,493 force calls, of which the last 4,789 gained little or nothing. It had gone on from a lower site that was found after it first ended.", "r²SCAN": {"lowest_site": {"film's_bonds_changed": {"broken": {"Al–N": 5, "Al–O": 6}, "made": {"Al–N": 4, "Al–O": 5}}, "neighbours_Å": "O 2.54, N 2.76, O 2.78, N 2.80, O 3.00, N 3.04", "guest's_Bader_charge_e": 0.82, "cell's_moment_μB": 0, "highest_filled_level": {"over_the_film's_valence_edge_eV": -0.31, "share_on_the_guest": 0.02}, "film's_strain_energy_eV": 1.33, "atoms_within_3.6_Å_of_the_guest_xyz": "O -0.48 -0.42 2.46; N 2.40 1.14 -0.77; O 1.17 -2.32 1.00; N -2.57 0.51 -0.98; O -0.12 2.04 -2.21; Al 1.16 -0.04 2.78; Al 1.55 1.22 -2.30; N -1.48 -2.58 -0.62; Al -2.39 -1.32 -1.62; Al 0.17 -3.20 -0.09; Al -2.76 1.66 0.52; O 2.74 -0.13 1.83; Al 3.35 -0.01 0.16; O 1.47 -0.48 -2.98; Al -1.93 1.68 -2.28; O 3.02 -1.66 -0.67; O 1.05 1.73 2.88; Al -1.87 0.42 3.03; N -1.60 3.11 0.82"}, "highest_top": {"distance_from_the_lowest_site_Å": 8.2, "film's_bonds_changed_since_then": {"broken": {"Al–O": 11, "Al–N": 3}, "made": {"Al–O": 13, "Al–N": 5}}, "neighbours_Å": "O 2.42, O 2.43, O 2.54, O 2.61, N 2.86, O 3.05, O 3.08, O 3.13, Al 3.13, O 3.20", "guest's_Bader_charge_e": 0.8, "cell's_moment_μB": 0, "film's_strain_energy_eV": 5.01, "atoms_within_3.6_Å_of_the_guest_xyz": "O 1.58 -0.31 -1.81; O 1.52 1.82 -0.52; O -2.30 -0.23 -1.06; O -1.82 0.53 1.80; N 0.09 -1.46 2.45; Al 2.81 0.93 0.15; Al -2.03 -2.04 -0.83; O 1.06 1.50 2.44; Al -2.99 0.43 0.48; O -0.74 -2.98 0.02; O -0.58 2.90 1.00; Al 1.53 -0.21 2.73; Al 0.50 -2.82 1.30; O -0.91 -2.00 -2.32; Al -0.71 1.91 2.48; Al 0.57 -1.21 -2.96; Al 0.63 3.23 -0.25; Al 1.04 1.79 -2.64; Al -1.86 -1.26 2.53; N 3.01 -0.38 1.50; O -2.86 -1.61 0.96; O -0.07 0.43 -3.41; O -0.22 2.91 -1.88"}, "hops": [{"top_eV": 3.98, "neighbours_at_the_top_Å": "Al 2.66, O 2.66, O 2.67, O 2.69, N 2.69, O 2.77, N 2.78, O 2.81, Al 2.89, Al 2.90, N 2.96, O 2.96, O 2.97, Al 3.00", "next_site_eV": 1.94, "neighbours_there_Å": "O 2.38, O 2.39, O 2.39, O 2.45, O 2.59, N 2.61, Al 2.65, Al 2.66, O 2.88", "guest_moves_Å": 5.1, "film's_largest_move_Å": 2.4, "lesser_sites_passed": 8}, {"top_eV": 3.7, "neighbours_at_the_top_Å": "O 2.38, O 2.39, O 2.40, O 2.42, O 2.63, N 2.64, Al 2.69, Al 2.71, O 2.93, O 2.95", "next_site_eV": 1.86, "neighbours_there_Å": "O 2.52, O 2.62, N 2.68, O 2.77, O 2.85, N 2.86, O 2.87, Al 2.88, O 2.91, O 3.11", "guest_moves_Å": 2.2, "film's_largest_move_Å": 2.0, "lesser_sites_passed": 2}, {"top_eV": 4.57, "neighbours_at_the_top_Å": "O 2.34, O 2.36, O 2.40, N 2.43, O 2.43, Al 2.51, Al 2.56, N 2.66, O 2.75", "next_site_eV": 2.9, "neighbours_there_Å": "O 2.30, O 2.40, O 2.46, N 2.48, N 2.50, Al 2.60, Al 2.61, O 2.68, Al 2.86, O 2.97, O 3.05", "guest_moves_Å": 4.4, "film's_largest_move_Å": 2.4, "lesser_sites_passed": 7}, {"top_eV": 4.49, "neighbours_at_the_top_Å": "O 2.30, O 2.44, N 2.47, Al 2.48, O 2.49, Al 2.54, N 2.58, O 2.60, Al 2.65, Al 2.69, O 2.81", "next_site_eV": 1.43, "neighbours_there_Å": "O 2.38, O 2.38, O 2.55, O 2.65, N 2.70, O 2.72, O 2.73, O 2.78, Al 2.83, O 2.96, O 3.01", "guest_moves_Å": 3.3, "film's_largest_move_Å": 2.7, "lesser_sites_passed": 4}, {"top_eV": 4.31, "neighbours_at_the_top_Å": "O 2.25, O 2.26, Al 2.37, O 2.48, O 2.55, Al 2.56, O 2.58, O 2.63, Al 2.79, O 2.80, Al 3.03", "next_site_eV": 0.43, "neighbours_there_Å": "O 2.39, O 2.47, O 2.48, O 2.49, O 2.54, O 2.63, O 2.63, O 2.79, O 2.97", "guest_moves_Å": 5.5, "film's_largest_move_Å": 1.8, "lesser_sites_passed": 2}, {"neighbours_at_the_top_Å": "O 2.42, O 2.43, O 2.54, O 2.61, N 2.86, O 3.05, O 3.08, O 3.13, Al 3.13, O 3.20", "next_site_eV": 3.3, "neighbours_there_Å": "O 2.34, N 2.46, O 2.52, O 2.90, N 2.99, O 3.16, O 3.19, N 3.22", "guest_moves_Å": 4.7, "film's_largest_move_Å": 2.3, "lesser_sites_passed": 3}], "film's_bonds_changed_at_the_end": {"broken": {"Al–O": 12, "Al–N": 4}, "made": {"Al–O": 15, "Al–N": 6}}, "lasting_change_in_the_film_eV": 2.07}}, "cell 2": {"search": "4 paths that a learned potential proposed, 225 pulls and 13 bands met 81 sites and 25 converged saddles, in 8,098 force calls, of which the last 4,645 gained little or nothing.", "r²SCAN": {"lowest_site": {"film's_bonds_changed": {"broken": {"Al–N": 1, "Al–O": 1}, "made": {"Al–O": 4, "Al–N": 1}}, "neighbours_Å": "O 2.56, O 2.63, O 2.71, N 2.73, O 2.75, O 2.88, Al 2.94, Al 2.94, O 2.95, O 2.96, O 2.99, O 3.28", "guest's_Bader_charge_e": 0.81, "cell's_moment_μB": 0, "film's_strain_energy_eV": 1.05, "atoms_within_3.6_Å_of_the_guest_xyz": "O -0.06 0.40 -2.53; O -1.58 -1.67 1.29; O 1.14 -1.88 1.59; N 0.45 2.60 0.74; O 2.70 -0.50 -0.08; O -1.84 1.97 -1.02; Al 0.03 -2.87 0.63; Al 0.05 1.77 2.34; O -2.65 -0.46 -1.21; Al -1.74 0.70 -2.28; O -1.58 1.09 2.25; O 1.40 0.56 2.58; Al 2.59 -0.55 1.80; Al -2.44 -2.07 -0.27; Al -0.38 3.07 -0.97; O 1.57 -1.79 -2.25; N -0.96 -3.01 -0.94; Al -2.18 -0.56 2.57; Al 1.45 -0.22 -3.11; Al 2.08 2.88 -0.02"}, "highest_top": {"distance_from_the_lowest_site_Å": 2.8, "film's_bonds_changed_since_then": {"broken": {"Al–O": 6, "Al–N": 1}, "made": {"Al–O": 3, "Al–N": 1}}, "neighbours_Å": "O 2.32, O 2.34, O 2.39, O 2.46, Al 2.62, Al 2.64, O 2.70, Al 2.75, N 2.81, N 2.89", "guest's_Bader_charge_e": 0.73, "cell's_moment_μB": 0, "film's_strain_energy_eV": 1.94, "atoms_within_3.6_Å_of_the_guest_xyz": "O -0.62 -2.17 -0.51; O 1.29 1.91 0.39; O -1.28 2.02 -0.10; O -2.21 0.03 1.08; Al -2.21 -1.40 -0.08; Al 1.14 -2.12 -1.09; O 1.12 1.52 -1.93; Al -1.31 1.71 1.71; Al 2.39 1.11 -0.81; N 2.60 -0.83 -0.67; N 0.03 0.78 2.78; Al 0.07 2.73 -1.06; Al 1.63 1.44 2.07; O -2.78 -0.84 -1.67"}, "hops": [{"top_eV": 2.15, "neighbours_at_the_top_Å": "O 2.39, O 2.39, O 2.68, N 2.68, O 2.77, Al 2.88, O 3.02, O 3.14, N 3.21", "next_site_eV": 1.61, "neighbours_there_Å": "O 2.33, O 2.43, O 2.55, N 2.62, Al 2.66, Al 2.73, O 2.79, O 2.82, O 2.85, Al 2.92, N 2.95", "guest_moves_Å": 1.3, "film's_largest_move_Å": 1.3, "lesser_sites_passed": 1}, {"top_eV": 3.37, "neighbours_at_the_top_Å": "O 2.32, O 2.34, O 2.39, O 2.46, Al 2.62, Al 2.64, O 2.70, Al 2.75, N 2.81, N 2.89", "next_site_eV": 0.75, "neighbours_there_Å": "O 2.36, O 2.46, N 2.49, O 2.62, O 2.65, Al 2.76, O 2.85, N 2.89", "guest_moves_Å": 3.8, "film's_largest_move_Å": 0.7, "lesser_sites_passed": 1}, {"top_eV": 3.24, "neighbours_at_the_top_Å": "O 2.30, O 2.36, O 2.44, N 2.53, O 2.53, Al 2.54, O 2.66, O 2.97, O 2.99", "next_site_eV": 2.55, "neighbours_there_Å": "O 2.38, O 2.50, O 2.54, O 2.61, O 2.61, Al 2.71, N 2.75, Al 2.76, O 2.90", "guest_moves_Å": 3.5, "film's_largest_move_Å": 2.1, "lesser_sites_passed": 1}, {"top_eV": 2.82, "neighbours_at_the_top_Å": "O 2.40, O 2.42, O 2.58, O 2.62, N 2.78, Al 2.79, Al 3.06, O 3.09, N 3.21", "next_site_eV": 2.46, "neighbours_there_Å": "O 2.35, O 2.37, O 2.49, O 2.56, Al 2.58, O 2.65, Al 2.69, O 2.70, N 2.71", "guest_moves_Å": 2.6, "film's_largest_move_Å": 1.0, "lesser_sites_passed": 1}], "film's_bonds_changed_at_the_end": {"broken": {"Al–O": 9, "Al–N": 1}, "made": {"Al–O": 7, "Al–N": 1}}, "lasting_change_in_the_film_eV": 0.09}}}, "doubts": ["Some of these results are doubtful; see the notes after them."], "notes_on_the_results": {"doubts": ["In cell 1 the guest leaves the film damaged, so a lower way probably exists, which may be a collective one."]}, "run_times": ["further relaxations at one charge, in r²SCAN at the searches' cutoff, in our DFT code, 2 runs (113 atoms): 747 to 844 s each on 8 vCPUs (AMD EPYC 9755).", "a stretch of the search for hops, in r²SCAN at the searches' cutoff, in our DFT code, 4 runs (113 atoms): 2,112 to 6,688 s each on 16 vCPUs (AMD EPYC, Intel Xeon).", "searches for saddles and their ends with a learned potential, and not DFT, 6 runs (113 atoms): 450 to 795 s each on one shared H100.", "saddles from proposed paths, in r²SCAN at the searches' cutoff, in our DFT code, 2 runs (113 atoms): 2,018 to 2,414 s each on 8 vCPUs (Intel Xeon).", "bands that could complete a lower chain, in r²SCAN at the searches' cutoff, in our DFT code, 2 runs (113 atoms): 24 to 53 s each on one H100.", "a stretch of the search for hops, in r²SCAN at the searches' cutoff, in our DFT code, 3 runs (113 atoms): 262 to 845 s each on one H100.", "relaxations of the film with the guest taken out, in r²SCAN at the searches' cutoff, in our DFT code, 3 runs (112 atoms): 96 to 448 s each on 4 vCPUs (AMD EPYC 9755, Intel Xeon).", "single points in r²SCAN, with the search for lower states, in our DFT code, 9 runs (112 to 113 atoms): 47 to 257 s each on 8 vCPUs (AMD EPYC, AMD EPYC 9755, Intel Xeon).", "saddles from proposed paths, in r²SCAN at the searches' cutoff, in our DFT code (113 atoms): 103 s on one H100.", "single points in r²SCAN, then r²SCAN+rVV10, then PBEsol, with the search for lower states, in our DFT code, 6 runs (113 atoms): 40 to 195 s each on 8 vCPUs (AMD EPYC, AMD EPYC 9755, Intel Xeon).", "single points in HSE06, then DD-PBE0, with the search for lower states, in our DFT code, 2 runs (113 atoms): 13 to 19 s each on one H100.", "single points in HSE06, then DD-PBE0, with the search for lower states, in our DFT code, 4 runs (113 atoms): 112 to 175 s each on 16 vCPUs (Intel Xeon).", "single point with r²SCAN, then the RPA, in our DFT code, 3 runs (113 atoms): 31 to 35 s each on one H100."]}